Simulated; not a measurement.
{"formula": "CsGdMnTe3", "space_group": "Cmcm", "property": "orbital make-up of the electronic states", "method": {"name": "r²SCAN+rVV10, with Löwdin's projections of the states", "program": "our DFT code", "known_error": "In our tests on 61 crystals, our DFT code and VASP agreed within 0.05 eV on a centre and 1 point on a share nine times in ten, but another choice of orbitals often changes a share by 10 to 60% of itself, and typically moves a centre by 0.1 eV, or by 0.3 for an early metal's d and 0.7 for a metal's p."}, "notes": ["Our DFT code projects the states on free atoms' orbitals, made orthogonal by Löwdin's method, and our own script averages over energy, so counts and shares are approximate.", "A shell's centre is the mean energy of the middle 80% of its filled states, over all its element's atoms, and its marks are the means around their 10% and 90% points. Its count includes its share of the bonds, so a formally empty shell has one too.", "r²SCAN puts Gd's filled 4f states about 3 eV too high, and its empty ones too low.", "Energies are from the valence-band top, and states are counted down to −12 eV, or −17 for Cs 5p, Gd 5d, Te 5s and Te 5p. A shell may have gaps between its marks, so its centre is a mean and needn't be a level. Weight in a distant band can pull a mark far out, and the centre too.", "The shares of the highest filled and the lowest empty state are means over any states that are degenerate with them. Those within 0.3 eV can differ, since a flatter band nearby can outweigh that state.", "The rest of the states lies in shells that aren't named, such as most elements' outer s, or in no orbital, as between the atoms. Most metals' empty p shells aren't projected on, so their neighbours' counts and shares take in part of that weight.", "The empty d shell of Cs isn't projected on, so the other atoms' shares take in part of that weight.", "The d shell of Gd is wide enough to take in part of the neighbours' states, so its weight in the filled states can be too high.", "These states are calculated without spin–orbit coupling, which would split Cs 5p, Gd 4f and Te 5p.", "The remaining notes are on the crystal's structure and ground state.", "Without a U, the gap in r²SCAN+rVV10 of a compound with moments on an open d shell can be several times too narrow.", "With spin–orbit coupling a gap in r²SCAN+rVV10 is usually too narrow, so it needn't be nearer the real one than the gap without.", "r²SCAN+rVV10 can choose the wrong magnetic order, or give one to a crystal that really has none."], "caution": "The crystal's structure or ground state is in some doubt; see the notes after the results.", "structure": {"cell": {"a": 4.459, "b": 16.682, "c": 11.789}, "sites": [["Cs", "4c", 0, 0.2568, 0.25], ["Gd", "4a", 0, 0, 0], ["Mn", "4c", 0, 0.5399, 0.25], ["Te", "4c", 0, 0.942, 0.25], ["Te", "8f", 0, 0.3754, 0.5555]], "relaxed_in": "r²SCAN+rVV10", "starting_structure": "a calculated one from the Open Quantum Materials Database"}, "values": {"filled_shells": {"Cs 5p": {"electrons_per_atom": 6.0, "centre_eV": -8.26, "lower_mark_eV": -8.5, "upper_mark_eV": -8.2}, "Gd 5d": {"electrons_per_atom": 1.9, "centre_eV": null, "lower_mark_eV": null, "upper_mark_eV": -0.8}, "Gd 4f": {"electrons_per_atom": 7.1, "centre_eV": -4.99, "lower_mark_eV": -5.0, "upper_mark_eV": -5.0}, "Mn 3d": {"electrons_per_atom": 5.4, "centre_eV": -2.84, "lower_mark_eV": -3.5, "upper_mark_eV": -0.9}, "Te 5s": {"electrons_per_atom": 1.8, "centre_eV": -10.24, "lower_mark_eV": -10.8, "upper_mark_eV": -8.6}, "Te 5p": {"electrons_per_atom": 4.8, "centre_eV": -1.69, "lower_mark_eV": -3.3, "upper_mark_eV": -0.4}}, "shares_within_0.3_eV_of_the_valence_band_top_percent": {"Te 5p": 79, "Mn 3d": 12, "Gd 5d": 3, "Gd 4f": 2, "the rest": 3}, "shares_within_0.3_eV_of_the_conduction_band_bottom_percent": {"Gd 4f": 40, "Mn 3d": 26, "Gd 5d": 23, "Te 5p": 4, "the rest": 7}, "shares_of_the_highest_filled_state_percent": {"Te 5p": 79, "Mn 3d": 14, "Gd 4f": 4, "Gd 5d": 1, "the rest": 2}, "shares_of_the_lowest_empty_state_percent": {"Gd 5d": 39, "Mn 3d": 37, "Gd 4f": 14, "Te 5p": 3, "the rest": 6}}, "ground_state": {"method": "r²SCAN+rVV10", "program": "our DFT code", "energy_above_hull_meV_per_atom": 0, "magnetic_order": "antiferromagnetic"}, "notes_on_the_results": {"notes": ["Part of Gd 5d lies far down, among the s bands, which pull its lower mark down to −8.9 eV, and can pull its centre too, which comes out at −2.47 eV, so neither is given as a value.", "The highest energy at which Cs 5p holds most of the states is −8.11 eV, and the next band begins 3.10 eV above that.", "The remaining notes are on the crystal's structure and ground state.", "In its magnetic order, a distortion shifts atoms by up to 0.01 Å, which is averaged out in the structure that is given.", "The ground state's band edges weren't searched for again with spin–orbit coupling, so its gap with that may be too wide."]}, "run_times": {"this_property": ["Our DFT code, r²SCAN+rVV10 single point with density of states (24 atoms, 3×3×3 k-mesh, 245-point k-mesh for the density of states, spin-polarised): 12 min on 16 vCPUs (AMD EPYC)."]}}